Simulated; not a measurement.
{"material": "Ti₃Cu₄ on SiGe(110)", "family": "metallic compounds on silicon and germanium", "design": {"semiconductor": "SiGe", "face": "(110)", "contact": "Ti3Cu4"}, "name": "Ti₃Cu₄ on SiGe(110)", "semiconductor": "SiGe", "semiconductor_face": "(110)", "contact": "Ti3Cu4", "contact_structure": "relaxed from COD 1525233", "contact_space_group": "I4/mmm", "spin": "none, so any magnetic order is left out", "terminating_element": null, "segregated_element": null, "method": "Periodic cells of alternating semiconductor and contact, each with two interfaces and its own orientation of the contact, which takes the strain. The learned potential PET-MAD chose each cell's endings and arrangement. Our DFT code then relaxed all but the semiconductor's middle in r²SCAN (PAW, 480 eV). A barrier joins r²SCAN's Fermi level to the bulk's HSE06 band edges through the electrostatic potential in that middle, with spin–orbit coupling in the valence edge. It and the interface energy are means of the cell's two interfaces. The interface energy is against the bulk semiconductor and the strained contact, whose strain energy is the learned potential's, at the chemical potentials given, which are in the middle of any range that is left free, and against the pure element for any added atoms. That with no reservoir has each cell at the potentials that favour it least, of those that the two crystals allow. A relaxation has settled once its forces are under 0.12 eV/Å and the next step promises under 0.03 eV, or once they are under 0.35 eV/Å and two steps have gained under 0.03 eV.", "check_against_measurements": {"summary": "This method failed its comparison with measurements on such contacts. Against published barriers of 12 compound contacts on Si and Ge, half of them sputtered nitrides and most with one reading, it was 0.30 eV off (root mean square). The difference between two contacts was 0.36 eV off, which is worse than the 0.26 eV of predicting none, and had the right sign in only 7 of 18 pairs that differ by 0.2 eV or more. Three of the nitrides, including the worst miss, had an amorphous layer at the interface, which the calculation lacks, but it fails without them too. SiGe and interface energies are unchecked. So these values are this method's, and aren't known to be a real contact's.", "properties": {}}, "notes": ["every interface is clean and at 0 K; the search lets the outer 3 to 4 Å of each crystal mix, which for a reactive metal can take up most or all of the contact, as that may be only 11 Å thick", "the search is short and can miss the lowest arrangement, and the barriers have no image lowering or band bending", "the k-mesh is shifted to leave out the zone's centre, so states at a band's very edge aren't sampled; a negative barrier means that the Fermi level lies in the band, and its size is rough", "VASP supplied the band edges' small steps from the k-mesh to the true extrema, and the spin–orbit shift", "SiGe is an ordered crystal, which stands for the alloy with equal parts"], "caution": "Some of these results are doubtful; see the notes after them.", "electron_barrier_eV": 0.55, "hole_barrier_eV": 0.48, "hse06_band_gap_eV": 1.03, "interface_energy_J_per_m2": -0.24, "interface_energy_with_no_reservoir_J_per_m2": 0.1, "values_are": "means over the cells", "cells_without_a_result": 0, "barrier_standard_error_eV": 0.1, "barrier_standard_error_is": "from the 0.14 eV by which such a contact's cells usually scatter", "chemical_potentials_against_the_elements_eV": {"Si": 0.01, "Ge": 0.01, "Ti": -0.17, "Cu": -0.12}, "cells": [{"contact_face": "(001)", "contact_strains_percent": [4.7, -2.9], "area_angstrom2": 108.7, "formula": "Cu44Ge69Si70Ti57", "electron_barrier_eV": 0.6, "hole_barrier_eV": 0.44, "interface_energy_J_per_m2": -0.47, "rough_electron_barriers_at_the_semiconductors_upper_and_lower_faces_from_the_field_in_its_middle_eV": [0.53, 0.67], "depth_of_the_deepest_atom_whose_bonding_differs_from_the_bulks_angstrom": 4.0, "k_mesh": [4, 2, 1], "largest_force_eV_per_angstrom": 0.116, "relaxation_settled": true, "thickest_mixed_layer_angstrom": 3.8, "contact_atoms": 101, "contact_atoms_over_3.6_angstrom_from_the_semiconductors": 45, "structure_from_the_learned_potential": {"lattice_angstrom": [[-7.841, 5.545, 0.0], [-3.921, -11.089, 0.0], [-1.768, -3.679, 39.236]], "species": ["Cu", "Cu", "Cu", "Cu", "Cu", "Cu", "Cu", "Cu", "Cu", "Cu", "Cu", "Ti", "Ti", "Ti", "Ti", "Ti", "Ti", "Ti", "Ti", "Ti", "Ti", "Ti", "Ge", "Si", "Ge", "Si", "Ti", "Ti", "Si", "Ti", "Si", "Ti", "Si", "Ti", "Ti", "Ti", "Ti", "Ti", "Si", "Si", "Ti", "Ti", "Si", "Ti", "Ge", "Ge", "Ge", "Si", "Ge", "Ge", "Ge", "Ge", "Si", "Si", "Ge", "Si", "Si", "Ge", "Si", "Ge", "Ge", "Ge", "Si", "Si", "Ge", "Ge", "Si", "Ge", "Si", "Si", "Si", "Ge", "Ge", "Si", "Si", "Si", "Si", "Si", "Ge", "Ge", "Ge", "Ge", "Ge", "Si", "Si", "Si", "Si", "Si", "Ge", "Ge", "Ge", "Ge", "Ge", "Si", "Si", "Si", "Si", "Si", "Ge", "Ge", "Ge", "Ge", "Ge", "Si", "Si", "Si", "Si", "Si", "Ge", "Ge", "Ge", "Ge", "Ge", "Si", "Si", "Si", "Si", "Si", "Ge", "Ge", "Ge", "Ge", "Ge", "Si", "Si", "Si", "Si", "Si", "Ge", "Ge", "Ge", "Ge", "Ge", "Si", "Si", "Si", "Si", "Si", "Ge", "Ge", "Ge", "Ge", "Ge", "Si", "Ge", "Ge", "Ge", "Si", "Ge", "Si", "Ge", "Si", "Si", "Si", "Si", "Si", "Ge", "Ge", "Ti", "Si", "Si", "Ge", "Ge", "Si", "Ge", "Ge", "Ge", "Ti", "Ti", "Ge", "Ti", "Ti", "Ge", "Si", "Ti", "Ti", "Si", "Ti", "Ti", "Ti", "Ti", "Ti", "Si", "Ge", "Si", "Ti", "Ti", "Ti", "Ti", "Ti", "Ti", "Ti", "Ti", "Ti", "Ti", "Ti", "Cu", "Cu", "Cu", "Cu", "Cu", "Cu", "Cu", "Cu", "Cu", "Cu", "Cu", "Cu", "Cu", "Cu", "Cu", "Cu", "Cu", "Cu", "Cu", "Cu", "Cu", "Cu", "Ti", "Ti", "Ti", "Ti", "Ti", "Ti", "Ti", "Ti", "Ti", "Ti", "Ti", "Cu", "Cu", "Cu", "Cu", "Cu", "Cu", "Cu", "Cu", "Cu", "Cu", "Cu"], "cartesian_positions_angstrom": [[-9.22, 1.581, -18.031], [-7.444, -1.007, -17.934], [-9.949, -3.166, -17.899], [-6.644, 3.412, -17.929], [-4.423, -9.896, -17.987], [-5.552, -3.263, -17.912], [-3.701, -5.325, -17.901], [-6.211, -7.859, -17.847], [-4.841, 1.134, -17.865], [-8.252, -5.454, -17.87], [-3.202, -0.932, -17.772], [-0.954, -1.587, -16.736], [-5.938, -5.494, -16.584], [-7.734, -3.295, -16.592], [-8.436, -7.71, -16.577], [-7.234, 1.301, -16.461], [-3.332, -3.207, -16.488], [-3.968, -7.588, -16.404], [-9.418, -0.439, -16.357], [-5.491, -1.128, -16.331], [-10.481, -5.258, -16.296], [-2.33, 1.067, -16.115], [-4.928, 1.105, -15.302], [-6.209, -7.638, -15.272], [-9.828, -2.936, -15.209], [-3.819, -5.249, -15.121], [-8.086, -5.804, -14.821], [-5.705, -3.435, -14.795], [-1.246, -3.297, -14.768], [-6.616, 3.367, -14.761], [-7.57, -1.513, -14.766], [-3.089, -1.201, -14.7], [-0.606, -0.247, -14.677], [-4.064, -8.867, -13.666], [-7.011, 0.783, -13.59], [-9.886, -0.808, -13.612], [-3.831, 2.543, -13.558], [-5.644, -5.977, -13.472], [-10.325, -5.505, -13.445], [-5.344, -1.267, -13.355], [-8.406, -3.688, -13.216], [-3.522, -3.491, -13.136], [-2.11, 0.652, -13.108], [-8.395, 3.996, -12.399], [-9.109, 1.394, -12.216], [-6.042, -3.441, -12.119], [-8.083, -6.373, -12.071], [-6.016, 2.952, -12.053], [-7.709, -1.304, -11.878], [-3.2, -1.169, -11.817], [-5.927, -8.221, -11.704], [-3.91, -6.576, -11.692], [-10.087, -2.727, -11.678], [-0.067, -0.13, -10.092], [-5.888, 1.448, -10.01], [-3.878, 0.112, -9.888], [-7.892, -5.482, -9.832], [-9.92, -4.167, -9.749], [-7.747, -0.105, -9.752], [-5.878, -4.166, -9.745], [-1.884, -4.291, -9.753], [-5.805, -9.659, -9.683], [-3.919, -5.532, -9.586], [-5.903, 2.751, -7.948], [-7.821, 4.202, -7.971], [-3.896, -1.346, -7.932], [-1.919, -2.738, -7.917], [-7.879, -6.935, -7.892], [-9.814, -2.797, -7.789], [-5.852, -2.741, -7.833], [-5.9, -8.286, -7.768], [-7.829, -1.425, -7.776], [-3.919, -6.962, -7.708], [-3.924, -0.013, -5.91], [-7.844, -5.558, -5.904], [-0.003, -0.036, -5.926], [-3.902, -5.509, -5.834], [-7.838, 0.021, -5.869], [-5.875, -4.16, -5.886], [-5.872, 1.405, -5.926], [-1.946, -4.118, -5.914], [-1.962, 1.364, -5.859], [-9.808, -4.19, -5.852], [-5.881, -8.317, -3.921], [-5.881, -2.772, -3.921], [-9.802, -2.772, -3.921], [-1.96, -2.772, -3.921], [-5.881, 2.772, -3.921], [-3.921, -1.386, -3.921], [-7.841, -6.931, -3.921], [-7.841, 4.158, -3.921], [-3.921, -6.931, -3.921], [-7.841, -1.386, -3.921], [-3.921, -5.545, -1.96], [-3.921, 0.0, -1.96], [-7.841, 0.0, -1.96], [-11.762, -5.545, -1.96], [-7.841, -5.545, -1.96], [-1.96, 1.386, -1.96], [-5.881, -4.158, -1.96], [-9.802, -4.158, -1.96], [-1.96, -4.158, -1.96], [-5.881, 1.386, -1.96], [-1.96, -2.772, 0.0], [-5.881, -8.317, 0.0], [-5.881, 2.772, 0.0], [-9.802, -2.772, 0.0], [-5.881, -2.772, 0.0], [-3.921, -6.931, 0.0], [-3.921, -1.386, 0.0], [-7.841, -1.386, 0.0], [-7.841, 4.158, 0.0], [-7.841, -6.931, 0.0], [-11.762, -5.545, 1.96], [-3.921, -5.545, 1.96], [-7.841, -5.545, 1.96], [-7.841, 0.0, 1.96], [-3.921, 0.0, 1.96], [-1.96, -4.158, 1.96], [-1.96, 1.386, 1.96], [-5.881, 1.386, 1.96], [-9.802, -4.158, 1.96], [-5.881, -4.158, 1.96], [-9.802, -2.772, 3.921], [-1.96, -2.772, 3.921], [-5.881, -2.772, 3.921], [-5.881, 2.772, 3.921], [-5.881, -8.317, 3.921], [-7.841, 4.158, 3.921], [-3.921, -6.931, 3.921], [-7.841, -6.931, 3.921], [-7.841, -1.386, 3.921], [-3.921, -1.386, 3.921], [-7.837, -0.012, 5.899], [-0.034, -0.029, 5.898], [-3.878, -0.036, 5.917], [-7.832, -5.476, 5.823], [-3.948, -5.482, 5.827], [-9.846, -4.16, 5.929], [-1.954, -4.175, 5.901], [-5.885, -4.083, 5.913], [-5.856, 1.342, 5.851], [-1.951, 1.411, 5.914], [-5.847, 2.854, 7.7], [-7.877, -1.397, 7.859], [-3.973, -6.788, 7.787], [-3.866, -1.403, 7.919], [-5.865, -2.713, 7.917], [-7.815, -6.858, 7.743], [-9.894, -2.748, 7.917], [-7.979, 4.059, 7.888], [-2.033, -2.971, 7.981], [-5.847, -8.32, 7.972], [-4.887, -10.44, 8.995], [-3.177, 0.145, 9.658], [-7.956, -5.321, 9.614], [-5.633, 2.029, 9.873], [-5.885, -4.084, 9.902], [-3.919, -8.336, 9.983], [-8.061, -0.56, 10.098], [-3.954, -5.691, 10.014], [-2.012, -4.12, 10.245], [-9.133, -3.206, 10.322], [-7.621, 3.635, 10.419], [-6.481, -8.173, 10.719], [-11.214, -5.051, 11.094], [-5.764, -0.561, 11.007], [-9.139, -6.899, 11.348], [-7.389, 1.453, 11.699], [-2.108, -0.81, 11.653], [-10.002, -1.089, 11.752], [-4.063, 1.117, 11.912], [-7.284, -4.983, 12.024], [-4.745, -6.94, 12.213], [-4.736, -4.385, 12.354], [-7.16, -2.341, 12.259], [-4.303, -1.687, 12.576], [-5.242, -9.489, 12.812], [-9.563, -4.392, 13.026], [-2.214, -3.29, 12.816], [-7.699, 4.321, 13.013], [-7.268, -7.205, 13.17], [-5.69, 2.446, 13.392], [-8.44, -0.064, 13.489], [-3.233, -8.009, 13.76], [-5.87, -0.158, 14.06], [-2.329, -0.776, 14.334], [-2.969, -5.426, 14.555], [-7.051, -4.586, 14.602], [-8.781, -2.291, 14.713], [-3.602, 1.739, 14.783], [-7.992, 2.157, 14.688], [-4.551, -2.818, 14.692], [-9.499, -6.628, 14.837], [-5.308, -7.042, 14.814], [-11.6, -4.668, 14.98], [-2.347, -3.008, 16.0], [-6.616, -2.28, 16.057], [-7.915, 4.173, 16.136], [-8.376, -0.131, 16.04], [-5.864, 2.04, 16.071], [-4.21, -0.488, 16.081], [-9.255, -4.445, 16.118], [-7.406, -7.007, 16.175], [-3.159, -7.801, 16.207], [-4.924, -4.766, 16.16], [-5.527, -9.066, 16.312], [-8.1, 1.989, 17.35], [-2.744, -5.318, 17.256], [-8.767, -2.348, 17.36], [-11.39, -4.571, 17.495], [-1.994, -0.296, 17.218], [-4.48, -2.569, 17.331], [-5.179, -6.871, 17.435], [-3.81, 1.787, 17.425], [-6.27, -0.131, 17.32], [-7.074, -4.659, 17.305], [-9.632, -6.781, 17.395], [-7.897, 4.348, 18.778], [-2.36, -2.876, 18.626], [-8.464, -0.156, 18.7], [-3.087, -7.585, 18.73], [-5.537, -9.211, 18.804], [-4.07, -0.392, 18.755], [-4.847, -4.725, 18.742], [-7.389, -6.938, 18.732], [-5.999, 2.018, 18.729], [-6.62, -2.448, 18.716], [-9.219, -4.587, 18.732], [-8.216, 1.951, 20.131], [-2.735, -5.16, 19.998], [-8.765, -2.453, 20.112], [-11.378, -4.542, 20.176], [-1.94, -0.232, 20.164], [-4.462, -2.564, 20.155], [-5.175, -6.792, 20.092], [-3.848, 1.853, 20.099], [-6.238, -0.241, 20.059], [-7.042, -4.709, 20.101], [-9.556, -6.882, 20.062]]}, "structure_relaxed_in_r2scan": {"lattice_angstrom": [[-7.841, 5.545, 0.0], [-3.921, -11.089, 0.0], [-1.774, -3.691, 39.23]], "species": ["Cu", "Cu", "Cu", "Cu", "Cu", "Cu", "Cu", "Cu", "Cu", "Cu", "Cu", "Ti", "Ti", "Ti", "Ti", "Ti", "Ti", "Ti", "Ti", "Ti", "Ti", "Ti", "Ge", "Si", "Ge", "Si", "Ti", "Ti", "Si", "Ti", "Si", "Ti", "Si", "Ti", "Ti", "Ti", "Ti", "Ti", "Si", "Si", "Ti", "Ti", "Si", "Ti", "Ge", "Ge", "Ge", "Si", "Ge", "Ge", "Ge", "Ge", "Si", "Si", "Ge", "Si", "Si", "Ge", "Si", "Ge", "Ge", "Ge", "Si", "Si", "Ge", "Ge", "Si", "Ge", "Si", "Si", "Si", "Ge", "Ge", "Si", "Si", "Si", "Si", "Si", "Ge", "Ge", "Ge", "Ge", "Ge", "Si", "Si", "Si", "Si", "Si", "Ge", "Ge", "Ge", "Ge", "Ge", "Si", "Si", "Si", "Si", "Si", "Ge", "Ge", "Ge", "Ge", "Ge", "Si", "Si", "Si", "Si", "Si", "Ge", "Ge", "Ge", "Ge", "Ge", "Si", "Si", "Si", "Si", "Si", "Ge", "Ge", "Ge", "Ge", "Ge", "Si", "Si", "Si", "Si", "Si", "Ge", "Ge", "Ge", "Ge", "Ge", "Si", "Si", "Si", "Si", "Si", "Ge", "Ge", "Ge", "Ge", "Ge", "Si", "Ge", "Ge", "Ge", "Si", "Ge", "Si", "Ge", "Si", "Si", "Si", "Si", "Si", "Ge", "Ge", "Ti", "Si", "Si", "Ge", "Ge", "Si", "Ge", "Ge", "Ge", "Ti", "Ti", "Ge", "Ti", "Ti", "Ge", "Si", "Ti", "Ti", "Si", "Ti", "Ti", "Ti", "Ti", "Ti", "Si", "Ge", "Si", "Ti", "Ti", "Ti", "Ti", "Ti", "Ti", "Ti", "Ti", "Ti", "Ti", "Ti", "Cu", "Cu", "Cu", "Cu", "Cu", "Cu", "Cu", "Cu", "Cu", "Cu", "Cu", "Cu", "Cu", "Cu", "Cu", "Cu", "Cu", "Cu", "Cu", "Cu", "Cu", "Cu", "Ti", "Ti", "Ti", "Ti", "Ti", "Ti", "Ti", "Ti", "Ti", "Ti", "Ti", "Cu", "Cu", "Cu", "Cu", "Cu", "Cu", "Cu", "Cu", "Cu", "Cu", "Cu"], "cartesian_positions_angstrom": [[-9.206, 1.594, -18.015], [-7.429, -0.969, -17.924], [-9.937, -3.122, -17.883], [-6.622, 3.448, -17.892], [-4.43, -9.954, -17.941], [-5.535, -3.269, -17.877], [-3.71, -5.373, -17.896], [-6.214, -7.833, -17.821], [-4.858, 1.123, -17.828], [-8.211, -5.455, -17.833], [-3.174, -0.959, -17.775], [-0.927, -1.518, -16.734], [-5.93, -5.485, -16.528], [-7.716, -3.285, -16.551], [-8.437, -7.697, -16.524], [-7.24, 1.331, -16.412], [-3.318, -3.24, -16.476], [-4.0, -7.626, -16.392], [-9.425, -0.415, -16.35], [-5.472, -1.119, -16.326], [-10.429, -5.195, -16.235], [-2.358, 1.069, -16.103], [-4.931, 1.095, -15.267], [-6.195, -7.652, -15.208], [-9.822, -2.852, -15.193], [-3.805, -5.264, -15.087], [-8.068, -5.826, -14.774], [-5.689, -3.399, -14.79], [-1.225, -3.244, -14.761], [-6.607, 3.389, -14.752], [-7.594, -1.482, -14.762], [-3.052, -1.197, -14.718], [-0.585, -0.2, -14.653], [-4.064, -8.833, -13.676], [-7.014, 0.798, -13.521], [-9.902, -0.804, -13.552], [-3.87, 2.517, -13.513], [-5.621, -5.98, -13.43], [-10.329, -5.518, -13.398], [-5.325, -1.199, -13.366], [-8.4, -3.677, -13.232], [-3.5, -3.407, -13.159], [-2.095, 0.671, -13.093], [-8.456, 3.932, -12.412], [-9.154, 1.381, -12.18], [-6.01, -3.417, -12.125], [-8.037, -6.42, -12.033], [-6.058, 3.004, -12.013], [-7.724, -1.325, -11.863], [-3.204, -1.126, -11.818], [-5.944, -8.276, -11.672], [-3.912, -6.678, -11.661], [-10.09, -2.788, -11.664], [-0.085, -0.163, -10.122], [-5.895, 1.446, -10.005], [-3.893, 0.108, -9.861], [-7.888, -5.496, -9.807], [-9.93, -4.211, -9.728], [-7.753, -0.116, -9.741], [-5.881, -4.174, -9.752], [-1.905, -4.314, -9.732], [-5.806, -9.688, -9.653], [-3.932, -5.553, -9.58], [-5.916, 2.75, -7.934], [-7.832, 4.206, -7.965], [-3.907, -1.358, -7.918], [-1.929, -2.745, -7.907], [-7.881, -6.95, -7.873], [-9.818, -2.797, -7.794], [-5.851, -2.76, -7.826], [-5.902, -8.296, -7.752], [-7.825, -1.439, -7.77], [-3.928, -6.97, -7.7], [-3.928, -0.013, -5.905], [-7.848, -5.559, -5.9], [-0.002, -0.028, -5.921], [-3.902, -5.515, -5.832], [-7.844, 0.012, -5.87], [-5.876, -4.171, -5.88], [-5.882, 1.396, -5.921], [-1.951, -4.125, -5.91], [-1.967, 1.359, -5.849], [-9.809, -4.185, -5.853], [-5.881, -8.317, -3.921], [-5.881, -2.772, -3.921], [-9.802, -2.772, -3.921], [-1.96, -2.772, -3.921], [-5.881, 2.772, -3.921], [-3.921, -1.386, -3.921], [-7.841, -6.931, -3.921], [-7.841, 4.158, -3.921], [-3.921, -6.931, -3.921], [-7.841, -1.386, -3.921], [-3.921, -5.545, -1.96], [-3.921, 0.0, -1.96], [-7.841, 0.0, -1.96], [-11.762, -5.545, -1.96], [-7.841, -5.545, -1.96], [-1.96, 1.386, -1.96], [-5.881, -4.158, -1.96], [-9.802, -4.158, -1.96], [-1.96, -4.158, -1.96], [-5.881, 1.386, -1.96], [-1.96, -2.772, 0.0], [-5.881, -8.317, 0.0], [-5.881, 2.772, 0.0], [-9.802, -2.772, 0.0], [-5.881, -2.772, 0.0], [-3.921, -6.931, 0.0], [-3.921, -1.386, 0.0], [-7.841, -1.386, 0.0], [-7.841, 4.158, 0.0], [-7.841, -6.931, 0.0], [-11.762, -5.545, 1.96], [-3.921, -5.545, 1.96], [-7.841, -5.545, 1.96], [-7.841, 0.0, 1.96], [-3.921, 0.0, 1.96], [-1.96, -4.158, 1.96], [-1.96, 1.386, 1.96], [-5.881, 1.386, 1.96], [-9.802, -4.158, 1.96], [-5.881, -4.158, 1.96], [-9.802, -2.772, 3.921], [-1.96, -2.772, 3.921], [-5.881, -2.772, 3.921], [-5.881, 2.772, 3.921], [-5.881, -8.317, 3.921], [-7.841, 4.158, 3.921], [-3.921, -6.931, 3.921], [-7.841, -6.931, 3.921], [-7.841, -1.386, 3.921], [-3.921, -1.386, 3.921], [-7.844, -0.016, 5.897], [-0.026, -0.036, 5.885], [-3.879, -0.035, 5.911], [-7.823, -5.466, 5.798], [-3.945, -5.475, 5.816], [-9.842, -4.164, 5.928], [-1.954, -4.178, 5.904], [-5.882, -4.079, 5.915], [-5.86, 1.333, 5.843], [-1.952, 1.412, 5.919], [-5.827, 2.854, 7.664], [-7.897, -1.401, 7.867], [-3.98, -6.77, 7.787], [-3.886, -1.403, 7.92], [-5.884, -2.717, 7.92], [-7.807, -6.845, 7.696], [-9.912, -2.765, 7.916], [-7.968, 4.053, 7.879], [-2.046, -2.962, 7.97], [-5.852, -8.3, 7.96], [-4.909, -10.438, 8.928], [-3.177, 0.11, 9.67], [-7.963, -5.322, 9.578], [-5.564, 2.091, 9.862], [-5.898, -4.085, 9.908], [-3.976, -8.332, 9.936], [-8.066, -0.55, 10.102], [-4.003, -5.691, 10.024], [-1.981, -4.114, 10.25], [-9.206, -3.245, 10.33], [-7.466, 3.683, 10.369], [-6.533, -8.12, 10.745], [-11.244, -5.022, 11.075], [-5.803, -0.489, 11.076], [-9.084, -6.888, 11.357], [-7.386, 1.52, 11.676], [-2.1, -0.793, 11.683], [-10.029, -1.004, 11.727], [-4.04, 1.108, 11.952], [-7.286, -4.997, 12.032], [-4.78, -6.936, 12.189], [-4.742, -4.381, 12.386], [-7.163, -2.355, 12.284], [-4.321, -1.679, 12.564], [-5.26, -9.448, 12.84], [-9.562, -4.36, 13.011], [-2.22, -3.264, 12.85], [-7.682, 4.334, 12.988], [-7.272, -7.228, 13.196], [-5.697, 2.461, 13.409], [-8.41, -0.05, 13.471], [-3.218, -7.953, 13.719], [-5.862, -0.134, 14.076], [-2.319, -0.735, 14.328], [-2.938, -5.393, 14.563], [-6.986, -4.585, 14.6], [-8.766, -2.278, 14.678], [-3.621, 1.746, 14.771], [-8.009, 2.182, 14.668], [-4.543, -2.808, 14.685], [-9.485, -6.6, 14.836], [-5.278, -7.03, 14.813], [-11.536, -4.608, 14.943], [-2.342, -2.941, 16.012], [-6.621, -2.3, 16.072], [-7.878, 4.219, 16.121], [-8.357, -0.116, 16.035], [-5.876, 2.063, 16.073], [-4.204, -0.459, 16.093], [-9.203, -4.425, 16.108], [-7.388, -6.992, 16.173], [-3.14, -7.765, 16.191], [-4.881, -4.778, 16.176], [-5.536, -9.12, 16.276], [-8.096, 2.013, 17.329], [-2.707, -5.315, 17.274], [-8.768, -2.31, 17.351], [-11.357, -4.567, 17.462], [-1.999, -0.336, 17.214], [-4.476, -2.559, 17.336], [-5.178, -6.909, 17.427], [-3.818, 1.799, 17.423], [-6.264, -0.131, 17.319], [-7.046, -4.68, 17.326], [-9.604, -6.78, 17.408], [-7.902, 4.351, 18.772], [-2.342, -2.871, 18.669], [-8.437, -0.127, 18.707], [-3.092, -7.602, 18.726], [-5.523, -9.254, 18.787], [-4.068, -0.406, 18.755], [-4.834, -4.735, 18.741], [-7.37, -6.962, 18.746], [-6.001, 2.026, 18.733], [-6.618, -2.444, 18.735], [-9.196, -4.566, 18.734], [-8.185, 1.967, 20.179], [-2.731, -5.2, 20.004], [-8.763, -2.426, 20.131], [-11.36, -4.541, 20.173], [-1.952, -0.275, 20.181], [-4.484, -2.559, 20.196], [-5.169, -6.826, 20.101], [-3.841, 1.839, 20.118], [-6.232, -0.24, 20.086], [-7.024, -4.731, 20.111], [-9.549, -6.858, 20.082]]}}, {"contact_face": "(001)", "contact_strains_percent": [2.7, -3.2], "area_angstrom2": 87.0, "formula": "Cu36Ge54Si55Ti49", "electron_barrier_eV": 0.51, "hole_barrier_eV": 0.53, "interface_energy_J_per_m2": -0.01, "depth_of_the_deepest_atom_whose_bonding_differs_from_the_bulks_angstrom": 4.0, "k_mesh": [4, 4, 1], "largest_force_eV_per_angstrom": 0.111, "relaxation_settled": true, "thickest_mixed_layer_angstrom": 3.5, "contact_atoms": 85, "contact_atoms_over_3.6_angstrom_from_the_semiconductors": 47, "structure_from_the_learned_potential": {"lattice_angstrom": [[7.841, 5.545, 0.0], [-7.841, 5.545, 0.0], [-1.165, 4.18, 39.668]], "species": ["Cu", "Cu", "Cu", "Cu", "Cu", "Cu", "Cu", "Cu", "Cu", "Ti", "Ti", "Ti", "Ti", "Ti", "Ti", "Ti", "Ti", "Ti", "Ti", "Ti", "Ti", "Ti", "Ti", "Ti", "Ti", "Ti", "Ti", "Si", "Ge", "Si", "Si", "Ge", "Ge", "Ge", "Si", "Ti", "Ti", "Ge", "Si", "Si", "Si", "Ge", "Ge", "Ge", "Si", "Ge", "Si", "Si", "Ge", "Ge", "Ge", "Si", "Si", "Si", "Si", "Si", "Si", "Ge", "Ge", "Ge", "Ge", "Si", "Si", "Si", "Si", "Ge", "Ge", "Ge", "Ge", "Si", "Si", "Si", "Si", "Ge", "Ge", "Ge", "Ge", "Si", "Si", "Si", "Si", "Ge", "Ge", "Ge", "Ge", "Si", "Si", "Si", "Si", "Ge", "Ge", "Ge", "Ge", "Si", "Si", "Si", "Si", "Ge", "Ge", "Ge", "Ge", "Si", "Si", "Si", "Si", "Ge", "Ge", "Ge", "Ge", "Si", "Si", "Si", "Si", "Ge", "Ge", "Ge", "Ge", "Ge", "Si", "Si", "Ge", "Ge", "Si", "Ge", "Si", "Si", "Ti", "Ti", "Ge", "Ge", "Ti", "Si", "Ge", "Si", "Ge", "Ge", "Ge", "Si", "Si", "Si", "Ti", "Ti", "Ti", "Ti", "Ti", "Ti", "Ti", "Ti", "Si", "Ti", "Ti", "Ti", "Ti", "Ti", "Ti", "Ti", "Ti", "Ti", "Cu", "Cu", "Cu", "Cu", "Cu", "Cu", "Cu", "Cu", "Cu", "Cu", "Cu", "Cu", "Cu", "Cu", "Cu", "Cu", "Cu", "Cu", "Ti", "Ti", "Ti", "Ti", "Ti", "Ti", "Ti", "Ti", "Ti", "Cu", "Cu", "Cu", "Cu", "Cu", "Cu", "Cu", "Cu", "Cu"], "cartesian_positions_angstrom": [[-5.479, 5.639, -18.841], [-2.77, 3.751, -18.824], [0.594, 8.689, -18.813], [3.309, 6.726, -18.789], [-0.144, 1.985, -18.772], [-1.052, 6.241, -18.765], [5.795, 4.914, -18.764], [1.549, 4.351, -18.733], [-3.705, 8.128, -18.729], [2.831, 8.968, -17.555], [-3.266, 5.937, -17.475], [5.472, 7.125, -17.467], [0.215, 10.868, -17.412], [1.108, 6.498, -17.37], [1.974, 2.22, -17.257], [-1.53, 8.399, -17.254], [-0.643, 4.056, -17.236], [3.695, 4.649, -17.116], [-2.995, 3.736, -15.798], [0.805, 8.742, -15.771], [-5.326, 5.477, -15.703], [3.308, 6.952, -15.655], [-1.136, 6.21, -15.59], [-0.268, 1.828, -15.553], [5.956, 5.141, -15.516], [-3.697, 7.943, -15.475], [1.462, 4.379, -15.422], [-0.889, 4.003, -14.415], [-1.376, 8.454, -14.371], [3.738, 4.799, -14.284], [0.447, 10.75, -14.105], [1.924, 1.913, -14.076], [1.237, 6.749, -14.085], [-2.506, 1.86, -13.941], [-3.345, 5.598, -13.962], [2.689, 9.078, -13.642], [-1.035, 6.211, -12.77], [3.895, 4.175, -11.886], [-1.841, 8.531, -11.868], [1.383, 7.8, -11.88], [2.001, 2.723, -11.816], [-0.038, 3.968, -11.789], [-3.692, 4.433, -11.754], [0.151, 9.897, -11.776], [-2.06, 2.681, -11.701], [-1.892, 7.014, -9.858], [3.892, 5.495, -9.872], [-0.048, 5.465, -9.828], [-5.838, 6.981, -9.794], [5.845, 6.86, -9.767], [1.913, 6.827, -9.777], [-3.856, 5.66, -9.762], [-7.775, 5.608, -9.768], [1.972, 8.313, -7.878], [-1.989, 2.733, -7.828], [-1.919, 8.354, -7.862], [1.959, 2.8, -7.835], [-3.909, 4.17, -7.865], [3.929, 4.159, -7.868], [0.038, 9.726, -7.841], [-0.047, 4.123, -7.831], [-3.917, 5.543, -5.888], [0.012, 0.008, -5.873], [-0.005, 5.546, -5.89], [3.919, 5.536, -5.891], [1.965, 6.935, -5.897], [-1.956, 6.941, -5.901], [5.877, 6.915, -5.865], [-5.871, 6.938, -5.884], [-1.96, 8.317, -3.921], [1.96, 2.772, -3.921], [1.96, 8.317, -3.921], [-1.96, 2.772, -3.921], [-3.921, 4.158, -3.921], [0.0, 9.703, -3.921], [0.0, 4.158, -3.921], [3.921, 4.158, -3.921], [0.0, 0.0, -1.96], [3.921, 5.545, -1.96], [-3.921, 5.545, -1.96], [0.0, 5.545, -1.96], [-1.96, 6.931, -1.96], [-5.881, 6.931, -1.96], [1.96, 6.931, -1.96], [5.881, 6.931, -1.96], [1.96, 2.772, 0.0], [-1.96, 2.772, 0.0], [-1.96, 8.317, 0.0], [1.96, 8.317, 0.0], [0.0, 9.703, 0.0], [3.921, 4.158, 0.0], [-3.921, 4.158, 0.0], [0.0, 4.158, 0.0], [3.921, 5.545, 1.96], [0.0, 5.545, 1.96], [-7.841, 5.545, 1.96], [-3.921, 5.545, 1.96], [-5.881, 6.931, 1.96], [5.881, 6.931, 1.96], [-1.96, 6.931, 1.96], [1.96, 6.931, 1.96], [-1.96, 2.772, 3.921], [1.96, 8.317, 3.921], [1.96, 2.772, 3.921], [-1.96, 8.317, 3.921], [3.921, 4.158, 3.921], [0.0, 4.158, 3.921], [0.0, 9.703, 3.921], [-3.921, 4.158, 3.921], [-0.038, 5.492, 5.954], [-3.877, 5.517, 5.902], [3.89, 5.557, 5.918], [0.013, 0.007, 5.86], [5.896, 6.935, 5.884], [1.9, 6.906, 5.858], [-5.841, 6.899, 5.882], [-1.95, 6.955, 5.857], [0.034, 9.841, 7.883], [1.871, 8.311, 7.797], [-1.949, 8.438, 7.766], [3.858, 4.255, 7.978], [-3.923, 4.066, 7.847], [0.211, 2.166, 9.224], [-0.356, 4.624, 8.232], [2.252, 2.377, 8.064], [-1.955, 2.583, 7.977], [3.73, 7.318, 9.484], [6.36, 5.836, 9.338], [-1.485, 6.757, 9.386], [1.111, 6.962, 9.804], [1.592, 4.239, 10.084], [-4.026, 4.76, 10.14], [2.785, 1.489, 10.214], [4.115, 4.799, 10.459], [-2.417, 1.519, 11.368], [-0.972, 4.033, 11.172], [-7.756, 4.997, 11.191], [-2.056, 8.47, 11.218], [2.405, 8.677, 11.281], [0.226, 5.909, 11.915], [-2.418, 6.136, 11.742], [2.872, 6.305, 12.244], [0.226, 8.36, 12.416], [0.282, 1.92, 11.854], [3.466, 2.86, 12.268], [-3.195, 3.645, 12.381], [-5.503, 5.506, 12.344], [5.648, 4.901, 12.601], [1.41, 4.134, 12.934], [-1.973, 8.177, 14.001], [2.489, 8.744, 14.005], [0.047, 10.75, 14.041], [-0.977, 4.064, 14.051], [-2.6, 1.498, 14.087], [0.767, 6.335, 14.314], [-3.551, 5.786, 14.212], [3.5, 4.572, 14.389], [1.714, 2.016, 14.292], [0.249, 8.576, 15.504], [5.775, 4.869, 15.538], [-3.197, 3.563, 15.516], [-5.655, 5.355, 15.558], [-0.503, 1.872, 15.583], [3.027, 6.73, 15.598], [-1.396, 6.176, 15.641], [-3.992, 7.906, 15.675], [1.191, 4.166, 15.693], [-1.054, 3.993, 16.806], [0.828, 6.427, 16.885], [2.462, 8.8, 16.803], [1.688, 1.986, 16.9], [3.462, 4.548, 16.919], [5.168, 6.973, 16.812], [-3.519, 5.732, 16.879], [-1.846, 8.288, 16.845], [0.022, 10.784, 16.817], [-0.532, 1.808, 18.219], [1.202, 4.218, 18.24], [2.981, 6.693, 18.244], [-5.692, 5.42, 18.242], [-3.963, 7.919, 18.264], [5.639, 4.876, 18.234], [-3.171, 3.572, 18.207], [-1.356, 6.124, 18.261], [0.344, 8.582, 18.212], [-1.038, 3.963, 19.613], [0.84, 6.434, 19.625], [2.496, 8.806, 19.628], [1.67, 2.033, 19.571], [3.427, 4.566, 19.598], [5.125, 6.986, 19.634], [-3.496, 5.727, 19.605], [-1.773, 8.294, 19.649], [-0.033, 10.725, 19.619]]}, "structure_relaxed_in_r2scan": {"lattice_angstrom": [[7.841, 5.545, 0.0], [-7.841, 5.545, 0.0], [-1.16, 4.174, 39.699]], "species": ["Cu", "Cu", "Cu", "Cu", "Cu", "Cu", "Cu", "Cu", "Cu", "Ti", "Ti", "Ti", "Ti", "Ti", "Ti", "Ti", "Ti", "Ti", "Ti", "Ti", "Ti", "Ti", "Ti", "Ti", "Ti", "Ti", "Ti", "Si", "Ge", "Si", "Si", "Ge", "Ge", "Ge", "Si", "Ti", "Ti", "Ge", "Si", "Si", "Si", "Ge", "Ge", "Ge", "Si", "Ge", "Si", "Si", "Ge", "Ge", "Ge", "Si", "Si", "Si", "Si", "Si", "Si", "Ge", "Ge", "Ge", "Ge", "Si", "Si", "Si", "Si", "Ge", "Ge", "Ge", "Ge", "Si", "Si", "Si", "Si", "Ge", "Ge", "Ge", "Ge", "Si", "Si", "Si", "Si", "Ge", "Ge", "Ge", "Ge", "Si", "Si", "Si", "Si", "Ge", "Ge", "Ge", "Ge", "Si", "Si", "Si", "Si", "Ge", "Ge", "Ge", "Ge", "Si", "Si", "Si", "Si", "Ge", "Ge", "Ge", "Ge", "Si", "Si", "Si", "Si", "Ge", "Ge", "Ge", "Ge", "Ge", "Si", "Si", "Ge", "Ge", "Si", "Ge", "Si", "Si", "Ti", "Ti", "Ge", "Ge", "Ti", "Si", "Ge", "Si", "Ge", "Ge", "Ge", "Si", "Si", "Si", "Ti", "Ti", "Ti", "Ti", "Ti", "Ti", "Ti", "Ti", "Si", "Ti", "Ti", "Ti", "Ti", "Ti", "Ti", "Ti", "Ti", "Ti", "Cu", "Cu", "Cu", "Cu", "Cu", "Cu", "Cu", "Cu", "Cu", "Cu", "Cu", "Cu", "Cu", "Cu", "Cu", "Cu", "Cu", "Cu", "Ti", "Ti", "Ti", "Ti", "Ti", "Ti", "Ti", "Ti", "Ti", "Cu", "Cu", "Cu", "Cu", "Cu", "Cu", "Cu", "Cu", "Cu"], "cartesian_positions_angstrom": [[-5.464, 5.618, -18.88], [-2.778, 3.808, -18.824], [0.599, 8.676, -18.836], [3.305, 6.786, -18.815], [-0.206, 1.975, -18.826], [-1.072, 6.268, -18.792], [5.823, 5.01, -18.803], [1.551, 4.379, -18.805], [-3.712, 8.143, -18.796], [2.825, 8.984, -17.549], [-3.298, 5.967, -17.469], [5.467, 7.189, -17.408], [0.208, 10.874, -17.451], [1.118, 6.505, -17.394], [1.966, 2.235, -17.425], [-1.562, 8.425, -17.309], [-0.62, 4.077, -17.274], [3.703, 4.715, -17.242], [-3.012, 3.84, -15.742], [0.767, 8.712, -15.776], [-5.404, 5.498, -15.784], [3.264, 7.011, -15.663], [-1.135, 6.22, -15.603], [-0.119, 1.816, -15.593], [5.975, 5.154, -15.572], [-3.814, 8.024, -15.584], [1.561, 4.338, -15.481], [-0.784, 3.977, -14.442], [-1.518, 8.448, -14.378], [3.784, 4.834, -14.21], [0.348, 10.72, -14.086], [2.04, 1.701, -13.837], [1.252, 6.734, -13.974], [-2.414, 1.862, -14.025], [-3.513, 5.75, -13.932], [2.544, 9.22, -13.652], [-1.129, 6.163, -12.876], [3.917, 4.207, -11.841], [-1.856, 8.507, -11.832], [1.655, 7.906, -11.793], [2.018, 2.753, -11.699], [-0.029, 3.979, -11.822], [-3.749, 4.389, -11.771], [0.147, 9.854, -11.776], [-2.035, 2.678, -11.745], [-1.906, 6.992, -9.854], [3.915, 5.498, -9.817], [-0.048, 5.445, -9.832], [-5.857, 6.964, -9.732], [5.851, 6.88, -9.78], [1.92, 6.806, -9.727], [-3.882, 5.63, -9.767], [-7.786, 5.587, -9.773], [1.957, 8.318, -7.852], [-1.976, 2.733, -7.831], [-1.93, 8.335, -7.847], [1.961, 2.796, -7.8], [-3.907, 4.154, -7.858], [3.93, 4.148, -7.84], [0.015, 9.72, -7.838], [-0.038, 4.126, -7.824], [-3.921, 5.538, -5.888], [0.004, 0.002, -5.873], [-0.003, 5.546, -5.886], [3.925, 5.538, -5.882], [1.966, 6.931, -5.887], [-1.96, 6.931, -5.892], [5.877, 6.92, -5.865], [-5.879, 6.928, -5.869], [-1.96, 8.317, -3.921], [1.96, 2.772, -3.921], [1.96, 8.317, -3.921], [-1.96, 2.772, -3.921], [-3.921, 4.158, -3.921], [0.0, 9.703, -3.921], [0.0, 4.158, -3.921], [3.921, 4.158, -3.921], [0.0, 0.0, -1.96], [3.921, 5.545, -1.96], [-3.921, 5.545, -1.96], [0.0, 5.545, -1.96], [-1.96, 6.931, -1.96], [-5.881, 6.931, -1.96], [1.96, 6.931, -1.96], [5.881, 6.931, -1.96], [1.96, 2.772, 0.0], [-1.96, 2.772, 0.0], [-1.96, 8.317, 0.0], [1.96, 8.317, 0.0], [0.0, 9.703, 0.0], [3.921, 4.158, 0.0], [-3.921, 4.158, 0.0], [0.0, 4.158, 0.0], [3.921, 5.545, 1.96], [0.0, 5.545, 1.96], [-7.841, 5.545, 1.96], [-3.921, 5.545, 1.96], [-5.881, 6.931, 1.96], [5.881, 6.931, 1.96], [-1.96, 6.931, 1.96], [1.96, 6.931, 1.96], [-1.96, 2.772, 3.921], [1.96, 8.317, 3.921], [1.96, 2.772, 3.921], [-1.96, 8.317, 3.921], [3.921, 4.158, 3.921], [0.0, 4.158, 3.921], [0.0, 9.703, 3.921], [-3.921, 4.158, 3.921], [-0.027, 5.512, 5.925], [-3.883, 5.524, 5.89], [3.898, 5.553, 5.927], [0.008, -0.008, 5.859], [5.895, 6.922, 5.866], [1.916, 6.912, 5.861], [-5.853, 6.889, 5.872], [-1.952, 6.956, 5.854], [0.046, 9.863, 7.897], [1.862, 8.327, 7.787], [-1.918, 8.421, 7.77], [3.877, 4.231, 8.0], [-3.89, 4.096, 7.862], [0.218, 2.191, 9.2], [-0.361, 4.635, 8.188], [2.249, 2.332, 8.055], [-1.904, 2.564, 7.946], [3.798, 7.482, 9.46], [6.366, 5.843, 9.353], [-1.466, 6.699, 9.365], [1.213, 6.927, 9.756], [1.626, 4.23, 10.066], [-3.996, 4.806, 10.162], [2.748, 1.51, 10.247], [4.133, 4.858, 10.432], [-2.399, 1.555, 11.37], [-0.959, 4.016, 11.16], [-7.749, 4.969, 11.176], [-2.035, 8.538, 11.207], [2.384, 8.742, 11.273], [0.245, 5.905, 11.838], [-2.38, 6.182, 11.714], [2.88, 6.331, 12.194], [0.236, 8.362, 12.43], [0.305, 1.893, 11.802], [3.5, 2.879, 12.272], [-3.198, 3.693, 12.369], [-5.511, 5.554, 12.372], [5.626, 4.946, 12.618], [1.407, 4.135, 12.898], [-1.952, 8.222, 14.015], [2.491, 8.775, 14.003], [0.027, 10.76, 14.055], [-0.952, 4.048, 14.054], [-2.623, 1.562, 14.088], [0.758, 6.324, 14.251], [-3.522, 5.856, 14.154], [3.487, 4.639, 14.348], [1.704, 2.022, 14.253], [0.282, 8.557, 15.496], [5.728, 4.921, 15.545], [-3.203, 3.662, 15.512], [-5.662, 5.382, 15.531], [-0.506, 1.838, 15.582], [2.992, 6.773, 15.592], [-1.4, 6.178, 15.641], [-3.992, 7.983, 15.64], [1.214, 4.182, 15.666], [-1.022, 3.983, 16.784], [0.821, 6.411, 16.862], [2.476, 8.844, 16.802], [1.705, 2.001, 16.872], [3.46, 4.595, 16.903], [5.146, 7.043, 16.804], [-3.559, 5.816, 16.852], [-1.837, 8.329, 16.824], [0.013, 10.744, 16.802], [-0.522, 1.803, 18.213], [1.21, 4.215, 18.219], [2.979, 6.732, 18.238], [-5.705, 5.439, 18.229], [-3.962, 7.972, 18.255], [5.644, 4.92, 18.242], [-3.156, 3.64, 18.206], [-1.376, 6.134, 18.243], [0.345, 8.575, 18.209], [-0.996, 3.96, 19.598], [0.815, 6.409, 19.597], [2.519, 8.849, 19.629], [1.684, 2.041, 19.575], [3.422, 4.6, 19.6], [5.124, 7.048, 19.637], [-3.543, 5.804, 19.62], [-1.785, 8.307, 19.652], [-0.026, 10.728, 19.619]]}}], "notes_on_the_results": {"notes": ["in all of its cells the two crystals have mixed, so the interface isn't abrupt: the barrier there is that of the mixed layer found, and not of the contact's own crystal and face, and the interface energy includes the heat of that reaction, as far as this thin cell and short search let it go", "the search could add or remove atoms at the chemical potentials given, as if from a reservoir, and the interface energy includes what that gained; had the two crystals been their only source, with pure elements left over, the same cells would give 0.10 J/m², or less if those elements reacted in turn"]}, "run_times": ["structure search with the learned potential PET-MAD, 3 runs (194 to 240 atoms): 995 to 1,955 s each on 16 vCPUs (AMD EPYC).", "r²SCAN relaxation in our DFT code (240 atoms): 313 s on 60 vCPUs (AMD EPYC).", "r²SCAN single point in our DFT code (240 atoms): 1,585 s on 60 vCPUs (Intel Xeon).", "r²SCAN relaxation in our DFT code (194 atoms): 781 s on 16 vCPUs (AMD EPYC).", "r²SCAN single point in our DFT code (194 atoms): 224 s on 60 vCPUs (Intel Xeon)."]}